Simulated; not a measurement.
{"formula": "Nb2SbO6", "space_group": "C2/c", "property": "plasma frequency and Fermi velocity", "method": {"name": "r²SCAN", "program": "The DFT code and BoltzTraP2 26.3.1", "known_error": "In our tests on 28 metals, its plasma frequencies missed the measured ones by 13% in the median and were mostly too high, most of all in the magnets Fe and FeSn, at 1.7 and 2.6 times the measured."}, "notes": ["BoltzTraP2 interpolated the bands from 657 irreducible k-points. The sums over the Fermi surface are at 300 K, without spin–orbit coupling. The plasma frequency is Drude's, unscreened. All electrons are taken to have one mean free path λ, which isn't calculated. Correlations that make electrons heavier are left out.", "These are the figures of the magnetic order that is given, and can change much with that order.", "The remaining notes are on the crystal's structure and ground state.", "Without a U, r²SCAN can turn an insulating oxide or halide with moments into a metal.", "r²SCAN can give a metal moments that are too large, or that the real one lacks, and can choose the wrong order."], "caution": "Some of these results are doubtful; see the notes after them.", "structure": {"cell": {"a": 16.936, "b": 4.969, "c": 5.531, "beta": 90.8}, "sites": [["Nb", "8f", 0.1731, 0.2443, 0.175], ["Sb", "4e", 0, 0.6957, 0.25], ["O", "8f", 0.067, 0.4199, 0.0819], ["O", "8f", 0.139, 0.0487, 0.437], ["O", "8f", 0.2194, 0.4325, 0.8479]], "relaxed_in": "r²SCAN", "starting_structure": "a calculated one from the Materials Project"}, "values": {"plasma_frequency_eV": 1.03, "rms_fermi_velocity_1e5_m_per_s": 2.08, "resistivity_times_mean_free_path_1e-16_ohm_m2": 103, "lowest_plasma_frequency_eV": 0.63, "highest_plasma_frequency_eV": 1.39, "resistivity_times_mean_free_path_along_best_axis_1e-16_ohm_m2": 61.6, "resistivity_times_mean_free_path_along_worst_axis_1e-16_ohm_m2": 232, "spin_polarisation_of_current_percent": 100}, "ground_state": {"method": "r²SCAN", "program": "dft", "energy_above_hull_meV_per_atom": 71, "magnetic_order": "ferromagnetic", "kind_of_order_is_decided_in_this_method": false}, "notes_on_the_results": {"notes": ["The plasma frequency is 1.39 eV along c, 0.92 along b and 0.63 along a, with a root mean square of 1.03.", "The resistivity times λ is 61.6 × 10⁻¹⁶ Ω m² along c, 118 along b and 232 along a, with a harmonic mean of 103.", "The mean plasma frequency is 1.03 eV for the majority spin and 0.00 eV for the minority spin, which add in squares. In these sums the two spins have 0.12 and 0.00 states per eV and atom. With one relaxation time, the current's spin polarisation is 100%, in favour of the majority spin.", "In this method it has few carriers, whose number rests on a slight overlap of the bands, so these figures are only rough.", "The remaining notes are on the crystal's structure and ground state.", "The magnetic order is undecided, since the lowest states are too close to rank with confidence."]}, "run_times": {"this_property": ["r²SCAN single point with band energies, 5 runs (18 atoms, 480 k-points, spin-polarised): from 47 s (bands at 657 k-points) to 1.7 min (bands at 320 k-points) on 16 vCPUs, summing to 5.2 min.", "BoltzTraP2, band interpolation and Boltzmann transport, 3 runs (18 atoms): from 3 s (7 bands, 95 irreducible k-points) to 4 s (8 bands, 657 irreducible k-points) on 4 vCPUs (AMD EPYC), summing to 10 s.", "Together these used 84 vCPU-minutes."]}}